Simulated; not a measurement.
{"formula": "C22H24CdCl2N8O2S2", "space_group": "P-1", "property": "electric field gradients and quadrupole couplings", "method": {"name": "r²SCAN+rVV10", "program": "dft", "known_error": "In our tests on 74 crystals, 83 quadrupole couplings of various elements lay typically 10% from the measured ones, and within 25% four times in five, though small ones can be far off."}, "notes": ["The gradients are for atoms at rest. Vzz is the tensor's principal value of largest size. A coupling is the size of eQVzz/h, for the isotope's tabulated quadrupole moment Q (Stone, IAEA, INDC(NDS)-0833, 2021). A site's number counts its element's sites in the structure's order.", "Our tests had no ²H, and no ¹⁴N in a molecule. Where water or a CH₃, NH₃ or NH₄ group turns, a measured coupling is an average, and can be far smaller.", "The remaining notes are on the crystal's structure and ground state.", "In a crystal of molecules, the gap in r²SCAN+rVV10 was typically 35 to 45% narrower than by G₀W₀ in our tests."], "caution": "Some of these results are doubtful; see the notes after them.", "values": {"sites": {"Cd": {"Vzz_1e21_V_per_m2": 5.85, "asymmetry": 0.77}, "C1": {"Vzz_1e21_V_per_m2": -2.85, "asymmetry": 0.25}, "C2": {"Vzz_1e21_V_per_m2": 1.51, "asymmetry": 0.43}, "C3": {"Vzz_1e21_V_per_m2": 1.17, "asymmetry": 0.86}, "C4": {"Vzz_1e21_V_per_m2": -2.25, "asymmetry": 0.78}, "C5": {"Vzz_1e21_V_per_m2": 2.99, "asymmetry": 0.22}, "C6": {"Vzz_1e21_V_per_m2": -2.02, "asymmetry": 0.96}, "C7": {"Vzz_1e21_V_per_m2": 3.17, "asymmetry": 0.03}, "C8": {"Vzz_1e21_V_per_m2": 2.78, "asymmetry": 0.19}, "C9": {"Vzz_1e21_V_per_m2": 4.36, "asymmetry": 0.05}, "C10": {"Vzz_1e21_V_per_m2": 3.24, "asymmetry": 0.05}, "C11": {"Vzz_1e21_V_per_m2": 2.79, "asymmetry": 0.22}, "O": {"Vzz_1e21_V_per_m2": -16.5, "asymmetry": 0.83, "isotope": "17O", "quadrupole_coupling_size_MHz": 10.2, "highest_NQR_line_MHz": 2.77}, "N1": {"Vzz_1e21_V_per_m2": 8.65, "asymmetry": 0.93, "isotope": "14N", "quadrupole_coupling_size_MHz": 4.27, "highest_NQR_line_MHz": 4.2}, "N2": {"Vzz_1e21_V_per_m2": 7.07, "asymmetry": 0.7, "isotope": "14N", "quadrupole_coupling_size_MHz": 3.49, "highest_NQR_line_MHz": 3.23}, "N3": {"Vzz_1e21_V_per_m2": -6.5, "asymmetry": 0.66, "isotope": "14N", "quadrupole_coupling_size_MHz": 3.21, "highest_NQR_line_MHz": 2.94}, "N4": {"Vzz_1e21_V_per_m2": -8.8, "asymmetry": 0.7, "isotope": "14N", "quadrupole_coupling_size_MHz": 4.35, "highest_NQR_line_MHz": 4.02}, "H1": {"Vzz_1e21_V_per_m2": 2.75, "asymmetry": 0.05, "isotope": "2H", "quadrupole_coupling_size_MHz": 0.19, "highest_NQR_line_MHz": 0.145}, "H2": {"Vzz_1e21_V_per_m2": 2.64, "asymmetry": 0.04, "isotope": "2H", "quadrupole_coupling_size_MHz": 0.183, "highest_NQR_line_MHz": 0.139}, "H3": {"Vzz_1e21_V_per_m2": 2.78, "asymmetry": 0.06, "isotope": "2H", "quadrupole_coupling_size_MHz": 0.192, "highest_NQR_line_MHz": 0.147}, "H4": {"Vzz_1e21_V_per_m2": 2.87, "asymmetry": 0.07, "isotope": "2H", "quadrupole_coupling_size_MHz": 0.198, "highest_NQR_line_MHz": 0.152}, "H5": {"Vzz_1e21_V_per_m2": 2.74, "asymmetry": 0.1, "isotope": "2H", "quadrupole_coupling_size_MHz": 0.189, "highest_NQR_line_MHz": 0.146}, "H6": {"Vzz_1e21_V_per_m2": 2.79, "asymmetry": 0.07, "isotope": "2H", "quadrupole_coupling_size_MHz": 0.193, "highest_NQR_line_MHz": 0.148}, "H7": {"Vzz_1e21_V_per_m2": 2.91, "asymmetry": 0.06, "isotope": "2H", "quadrupole_coupling_size_MHz": 0.201, "highest_NQR_line_MHz": 0.153}, "H8": {"Vzz_1e21_V_per_m2": 3.49, "asymmetry": 0.15, "isotope": "2H", "quadrupole_coupling_size_MHz": 0.241, "highest_NQR_line_MHz": 0.19}, "H9": {"Vzz_1e21_V_per_m2": 2.65, "asymmetry": 0.1, "isotope": "2H", "quadrupole_coupling_size_MHz": 0.183, "highest_NQR_line_MHz": 0.142}, "H10": {"Vzz_1e21_V_per_m2": 2.71, "asymmetry": 0.09, "isotope": "2H", "quadrupole_coupling_size_MHz": 0.188, "highest_NQR_line_MHz": 0.145}, "H11": {"Vzz_1e21_V_per_m2": 2.86, "asymmetry": 0.06, "isotope": "2H", "quadrupole_coupling_size_MHz": 0.198, "highest_NQR_line_MHz": 0.151}, "H12": {"Vzz_1e21_V_per_m2": 2.89, "asymmetry": 0.06, "isotope": "2H", "quadrupole_coupling_size_MHz": 0.2, "highest_NQR_line_MHz": 0.153}, "S": {"Vzz_1e21_V_per_m2": 18.6, "asymmetry": 0.88, "isotope": "33S", "quadrupole_coupling_size_MHz": 31.1, "highest_NQR_line_MHz": 17.4}, "Cl": {"Vzz_1e21_V_per_m2": 7.29, "asymmetry": 0.44, "Vzz_axis": "at 39° to the line to its nearest atom, an H", "isotope": "35Cl", "quadrupole_coupling_size_MHz": 14.4, "highest_NQR_line_MHz": 7.42}}}, "structure": {"cell": {"a": 6.568, "b": 8.449, "c": 11.96, "alpha": 95.01, "beta": 103.93, "gamma": 104.35}, "sites": [["Cd", "1a", 0, 0, 0], ["C", "2i", 0.0199, 0.5717, 0.3101], ["C", "2i", 0.0404, 0.6007, 0.668], ["C", "2i", 0.0809, 0.8229, 0.2276], ["C", "2i", 0.2085, 1.0056, 0.3867], ["C", "2i", 0.2819, 0.9896, 0.5988], ["C", "2i", 0.2854, 0.0834, 0.508], ["C", "2i", 0.3554, 0.0668, 0.7141], ["C", "2i", 0.3646, 0.2559, 0.5348], ["C", "2i", 0.3777, 0.3505, 0.1046], ["C", "2i", 0.433, 0.2384, 0.7402], ["C", "2i", 0.437, 0.3322, 0.6501], ["O", "2i", 0.3145, 0.2149, 0.0113], ["N", "2i", 0.099, 0.697, 0.3938], ["N", "2i", 0.1171, 0.9698, 0.1953], ["N", "2i", 0.1341, 0.8386, 0.3459], ["N", "2i", 0.1974, 0.084, 0.2953], ["H", "2i", -0.0069, 0.3984, 0.4256], ["H", "2i", 0.0483, 0.3245, 0.2947], ["H", "2i", 0.2137, 0.6595, 0.7097], ["H", "2i", 0.2223, 0.8565, 0.5782], ["H", "2i", 0.2487, 0.4125, 0.0914], ["H", "2i", 0.3515, -0.0068, 0.784], ["H", "2i", 0.3697, 0.3283, 0.4646], ["H", "2i", 0.4445, 0.1771, 1.0122], ["H", "2i", 0.3951, 0.306, 0.1887], ["H", "2i", 0.5309, 0.4368, 0.1029], ["H", "2i", 0.4915, 0.2973, 0.8305], ["H", "2i", 0.5013, 0.5341, 0.33], ["S", "2i", 0.0142, 0.3823, 0.8331], ["Cl", "2i", 0.2074, 0.7905, 0.9556]], "relaxed_in": "r²SCAN+rVV10", "starting_structure": "a measured one from the Crystallography Open Database"}, "ground_state": {"method": "r²SCAN+rVV10", "program": "dft", "energy_above_hull_meV_per_atom": 272, "magnetic_order": "none"}, "notes_on_the_results": {"notes": ["By Löwdin's projections, Cl's p orbital along the axis of Vzz holds 1.84 electrons, and the two across it 1.94 each on average. These counts move charge from anions to cations, so they compare only between sites with like neighbours, and to about 0.03 electron. In our tests an imbalance of under 0.2 electron followed the gradient poorly.", "Where the asymmetry is near 1, Vzz's sign and axis say little.", "The remaining notes are on the crystal's structure and ground state.", "Its volume ends 6% smaller than in the measured structure from which it began. The calculation leaves out thermal and zero-point expansion."]}, "run_times": {"this_property": ["r²SCAN+rVV10 single point with electric field gradients (61 atoms, 72 k-points): 43 s on 16 vCPUs (Intel Xeon).", "r²SCAN+rVV10 single point (61 atoms, 72 k-points): 44 s on 16 vCPUs (Intel Xeon).", "Together these used 23 vCPU-minutes."]}}